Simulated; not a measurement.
{"formula": "BaZr4(PO4)6", "space_group": "R-3", "property": "point defect", "of": {"defect": "O vacancy", "site": ["O", "18f", -0.0201, 0.1818, 0.8013]}, "method": {"name": "DD-RSH-CAM supercell at one k-point, with the atoms held where r²SCAN left them after a search in PBEsol, and corrected for its size", "program": "VASP 6.6.1, with our DFT code for the band gap and the permittivities, and pydefect 0.10.1 for the correction", "known_error": "Seven anion vacancies' levels were 0.2 eV from measured ones on average."}, "notes": ["Only the nearest neighbours are listed, so longer bonds may be left out.", "The remaining notes are on the crystal's structure and ground state.", "The gap in r²SCAN is typically 20 to 30% too narrow, by our tests."], "caution": "Some of these results are doubtful; see the notes after them.", "values": {"host_band_gap_eV": 9.04, "stable_charges": [2, 0, -1], "transition_levels": [{"charges": "+2/0", "above_valence_band_eV": 4.56, "below_conduction_band_eV": 4.48}, {"charges": "0/-1", "above_valence_band_eV": 7.3, "below_conduction_band_eV": 1.74}]}, "structure": {"cell": {"a": 8.673, "c": 24.121}, "sites": [["Ba", "3a", 0, 0, 0], ["Zr", "6c", 0, 0, 0.1509], ["Zr", "6c", 0, 0, 0.3522], ["P", "18f", 0.0049, 0.2885, 0.7483], ["O", "18f", -0.0201, 0.1818, 0.8013], ["O", "18f", -0.0047, 0.8129, 0.9073], ["O", "18f", 0.0733, 0.223, 0.7002], ["O", "18f", 0.0573, 0.2194, 0.3989]], "relaxed_in": "r²SCAN", "starting_structure": "a measured one from the Crystallography Open Database"}, "ground_state": {"method": "r²SCAN", "program": "our DFT code", "energy_above_hull_meV_per_atom": 0, "magnetic_order": "none"}, "notes_on_the_results": {"notes": ["Charges from +2 to −2 were calculated, in a supercell of 105 atoms whose images lie 9.5 Å apart. There, at one mean-value k-point, away from Γ, VASP relaxed twelve defect structures with PBEsol, and then, with r²SCAN, the best at each charge that the defect held. A relaxation stops, often at its first step in the second functional, once it is predicted to gain under 4 meV more in the first or 8 meV in the second, and that gain is counted. One that runs out of steps may have up to 50 meV left. The size correction (after Kumagai and Oba) uses a static permittivity of 9.3 to 12.1 by axis. Of three sites it is on the one that is lowest at a charge of +2, by 0.39 and 0.60 eV in PBEsol. Its other charges were started only there, and on another site its levels may differ. Of the four sites that O has, only three were calculated.", "VASP then ran DD-RSH-CAM on five of the defect's structures and on the perfect cell, with the atoms held. Those are the states that were stable in r²SCAN or might become so, and the hybrid hasn't tested any other charge. The valence-band top is the perfect cell's highest level, moved by r²SCAN's step from its k-point to the true top, and the gap of 9.0 eV is DD-RSH-CAM's by our DFT code. DD-RSH-CAM's share of exact exchange falls from 100% at short range to 34% at long range, which is the inverse of the crystal's electronic permittivity, and is half way between at 0.4 Å. Where a band edge is made of d levels whose shell isn't full, DD-RSH-CAM's gap can be far too wide: by 1 to 3 eV in the monoxides from MnO to NiO (Liu et al., 2020, J. Phys.: Condens. Matter 32, 015502). In our tests it is 0.7 eV too wide in TiO₂, whose shell is empty, and in LiCoO₂, whose cobalt has no moment, it is 6.5 eV where HSE06 gives 4.2.", "As the Fermi level rises through the gap, the defect's charge goes from +2 to 0, then −1. (+2/0) lies 4.56 eV above the valence-band top and 4.48 eV below the conduction-band bottom. It takes more than one electron at once (negative U), and there the charge +1 lies 0.28 eV higher. (0/−1) lies 7.30 eV above the valence-band top and 1.74 eV below the conduction-band bottom.", "Counting from the valence-band top, the study from r²SCAN's energies, in HSE06's gap of 6.4 eV, has (+2/0) at 2.71 eV; (0/−1) at 5.59 eV. That puts (+2/0) 3.72 eV and (0/−1) 0.84 eV below HSE06's conduction-band bottom.", "At a charge of +2, one P atom nearby moves 1.4 Å away from the site, and then has 4 O at 1.50 to 1.72 Å. At a charge of 0, its nearest P (at first 1.53 Å away) moves about 0.35 Å inwards. At a charge of −1, with one unpaired electron and 92% of the atoms' spin on one Zr, its nearest P (at first 1.53 Å away) moves about 0.35 Å inwards.", "At a charge of −1, DD-RSH-CAM leaves a force of 1.5 eV/Å, net of any in the perfect cell, on an atom, so that state might gain up to some tenths of an eV by relaxing.", "In the study in r²SCAN, the last electron at a charge of −1 is bound hardly more deeply, if at all, than one that traps itself in the perfect crystal, which gains 0.93 eV with its self-interaction avoided. So it may belong or pass to the host, and that charge may not be stable."]}, "run_times": {"this_property": ["Our DFT code, r²SCAN DFPT permittivity and Born charges with their ground state (35 atoms, 25 k-points, further k-points of its own for the field's response): 22 s on 16 vCPUs (AMD EPYC).", "Our DFT code, RPA@r²SCAN dielectric matrix at one q-point with its ground state (35 atoms, 1 k-point, 2,185 empty bands, 100 eV screening cutoff): 71 s on 16 vCPUs (AMD EPYC).", "Our DFT code, DD-RSH-CAM single point (35 atoms, 16 k-points): 2.1 min on 16 vCPUs (AMD EPYC).", "Our DFT code, DD-RSH-CAM's screened stand-in single point with band energies (35 atoms, 16 k-points, bands at 2 k-points): 2.2 min on 16 vCPUs (AMD EPYC).", "Our DFT code, r²SCAN single point (35 atoms, 25 k-points): 15 s on 4 vCPUs (AMD EPYC).", "Our DFT code, HSE06 single point with band energies (35 atoms, 16 k-points, bands at 2 k-points): 2.0 min on 16 vCPUs (AMD EPYC).", "Our DFT code, r²SCAN single point with band energies (35 atoms, 50 k-points, bands at 4 k-points): 12 s on 16 vCPUs (AMD EPYC).", "Our DFT code, r²SCAN DFPT Γ-point phonons, permittivity and Born charges with their ground state (35 atoms, 25 k-points, further k-points of its own for the field's response): 83 s on 16 vCPUs (AMD EPYC).", "pydefect, finite-size charge corrections, 18 runs: 2 to 7 s each on 4 vCPUs, summing to 54 s.", "Its runs, timed or not, include those on the perfect crystal, and the semilocal search for the defect's structures."]}}